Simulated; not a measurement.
{"title": "HF turning OH into H₂O, on bare bixbyite Y₂O₃(111) (after 1 HF)", "sort": "an anion's removal by an acid", "process": "chemical etching, by neutral molecules or atoms in a vacuum, with no ions, light or solvent", "equation": "*Y + *OH + HF(g) → *Y–F + H₂O(g)", "notation": "A star marks an atom that is bound to the rest of the solid, a dot a dangling bond, and (g) one molecule or atom in the gas. A cation is written with every halogen that touches it, shared ones included, and without its other anions, so that isn't its valence.", "surface": "bare bixbyite Y₂O₃(111). The surface had already been through *Y + *O + HF(g) → *Y–F + *O–H. Each earlier step gave the lowest such product that a search found, whatever its barrier.", "molecules": ["HF, hydrogen fluoride"], "series": [{"series": "A molecule parts over two of the surface's atoms (the etchant: HF; the proton's relay: none; the earlier steps: 1 × HF on one anion; the atoms to which its halves are drawn: a cation and OH)", "what_changes": "the surface and its site", "here": "bare bixbyite Y₂O₃(111); Y and OH"}, {"series": "A molecule parts over two of the surface's atoms (the etchant: HX; the proton's relay: none; the surface: bare bixbyite Y₂O₃(111); the earlier steps: 1 × HX on one O; the atoms to which its halves are drawn: Y and OH)", "what_changes": "the halogen X", "here": "F"}], "method": {"slab": "The slab was cut from the bulk crystal, with 3 trilayers, of which the lowest is held. Its back is bare and relaxed. For this record DFT relaxed all but the 40 held atoms of the slab's 122 (Y₄₈HO₇₂F), in a periodic cell of 14.97 by 14.97 Å at 120° (1.94 nm²) that is 22.5 Å high. The cell's sides and the held atoms' places were set beforehand, with our DFT code, another plane-wave PAW code.", "dft": "Plane-wave PAW DFT in VASP 6.6.1, with a cutoff of 500 eV, the Γ point alone, Gaussian smearing of 0.01 eV and a dipole correction. Each gas is one molecule in a box, at the same cutoff. The PAW datasets are VASP's F_GW_new, H_GW, O_GW_new and Y_sv, whose projectors are applied in real space on slabs. Structures were converged on r²SCAN+rVV10's own forces, to 0.03 eV/Å unless a doubt says otherwise, by our optimiser, in which a learned potential only chooses the next point. Each energy is then a single point from a fresh start, with its total moment held at a whole number. Where a closed shell on a slab had orbitals that polarise easily, or a narrow gap, a start with opposed moments was tried too, and a triplet if that won, if the gap was narrow or, in r²SCAN+rVV10, if one atom had filled and empty levels close together. A molecule with a small gap was tried at other total moments. Other methods began from r²SCAN+rVV10's moments, and on a slab kept an open shell's total. The lowest state is given, and that search can miss a lower one. The values in HSE06-D3(BJ), rev-vdW-DF2 and RPBE are such single points on r²SCAN+rVV10's structures, and not those methods' own minima or saddles. RPBE has no dispersion term, so can put a state that dispersion binds, as it does a large adsorbed molecule, far too high. Short launches in RPBE start each run, seed its spins, and print the charges of r²SCAN+rVV10's orbitals, which they then hold still. Their energies and forces, of which VASP can warn, aren't used. HSE06's exact exchange is on VASP's coarser grid (PRECFOCK = Fast), which by an estimate puts about 1% of such cases off by 0.02 to 0.05 eV, or over 10% of a small value.", "search": "Paths were searched with the potential PET-MAD (PET-MAD-S 1.6, learned from r²SCAN without spin), with D3(BJ) added. From 4 choices of reacting atoms it relaxed 101 poses with the bonds half made, tried to climb from 8 of them to saddles, and drove the bonds from 26 other starts, and found 2 paths, repeats included. The choices were of these sorts: over two bonded atoms; over two atoms that aren't bonded. 2 of the lowest paths were then tried in DFT. The record gives one that runs downhill from the gas if there is one, and otherwise the lowest, preferring those without side reactions. Each saddle has a negative curvature in DFT, and was followed down on both sides. A lower path, or another reaction altogether, may exist. Any barrier between the gas and the path's start wasn't searched for in DFT. Beside those counts, a second search from 27 new starts, with another learned potential, offered DFT one further path. The path that is given came from it. The lowest product was also sought by a second search, from new starts.", "zero_point_terms": "They are harmonic, from the vibrations of 19 atoms at and around the reacting bonds, with all the others held. DFT's are from central differences of 0.03 Å, which soften the turning of an X–H, so that a free H₂'s or HF's reads up to about 200i cm⁻¹. "}, "known_errors": ["This sort of step hasn't been checked against measurements. Where 17 saddles from the same search were set against experiments, mostly for small molecules on silicon and metals, r²SCAN+rVV10's energy from the gas was off by 0.38 eV on average (70% of their mean size), and too low in 16. These checks, and any counts of repeated searches, are from calculations in our DFT code, another code. The quickest 26 of 28 steps that were searched afresh in both codes had the same sort of outcome, though in one a search found only a part of the path. Their r²SCAN+rVV10 barriers and other energies differed by a mean 0.018 eV (under 2%), and by at most 0.05 eV but for two reaction energies (0.13 and 0.28 eV), whose searches probably found different products. The other 2 weren't compared.", "In a random 44 steps with a whole barrier, a harder search from another seed moved that by a mean 0.04 eV (3%), and lowered no highest saddle by over 0.05 eV, but in two it found only a barrier 0.3 or 0.5 eV (5 or 48%) higher. Of eight with a partial or stray path, it lowered one by 1.05 eV (75% of those barriers' mean). Of 11 with no barrier, it gave a saddle in one. ", "Energies are electronic ones, extrapolated to no smearing, with no zero-point, thermal or entropy terms and no spin–orbit coupling. They hold for this slab and coverage, and the slab's size wasn't varied for this case.", "A surface that earlier steps prepared may not be in its lowest form. "], "doubts": ["Some of these results are doubtful; see the notes after them."], "reacting_bonds": {"mechanism_searched": "The molecule's F goes to Y. Its H goes to OH, which leaves as H₂O.", "site_and_mechanism": "over two bonded atoms", "bonds_to_form": ["Y95–F123", "O118–H124"], "bonds_to_break": ["F123–H124"], "bonds_free_to_break_or_stay": ["O118–Y95", "O118–Y100", "O118–Y103"]}, "outcome": "One saddle was found on the path.", "values": [{"quantity": "barrier", "definition": "The energy of the saddle less that of the adsorbed complex. The path itself starts 0.91 eV above the latter, and no barrier between those two was calculated.", "eV": {"r²SCAN+rVV10": 1.02, "HSE06-D3(BJ)": 1.07, "rev-vdW-DF2": 1.02, "RPBE": 1.03}, "agreement": "The slab's 3 methods with dispersion span 0.05 eV, or 5% of r²SCAN+rVV10's value.", "zero_point_term_to_add_eV": {"r²SCAN+rVV10": 0.0}}, {"quantity": "saddle's energy from the gas", "definition": "The energy of the saddle less that of the reactants apart. It's negative where the saddle lies below the gas's level.", "eV": {"r²SCAN+rVV10": -0.18, "HSE06-D3(BJ)": -0.13, "rev-vdW-DF2": -0.08, "RPBE": 0.26}, "agreement": "The slab's 3 methods with dispersion agree on the sign, and span 0.10 eV, or 56% of r²SCAN+rVV10's value. RPBE, without dispersion, has the opposite sign to r²SCAN+rVV10.", "zero_point_term_to_add_eV": {"r²SCAN+rVV10": 0.06}}, {"quantity": "reverse barrier", "definition": "The energy of the saddle less that of the path's end.", "eV": {"r²SCAN+rVV10": 1.3, "HSE06-D3(BJ)": 1.24, "rev-vdW-DF2": 1.26, "RPBE": 1.29}, "agreement": "The slab's 3 methods with dispersion span 0.06 eV, or 5% of r²SCAN+rVV10's value.", "zero_point_term_to_add_eV": {"r²SCAN+rVV10": -0.04}}, {"quantity": "adsorption energy", "definition": "The energy of the adsorbed complex less that of the reactants apart. It's negative where the gas binds, before it reacts. Only places near the reacting sites were searched.", "eV": {"r²SCAN+rVV10": -1.2, "HSE06-D3(BJ)": -1.19, "rev-vdW-DF2": -1.1, "RPBE": -0.76}, "agreement": "The slab's 3 methods with dispersion agree on the sign, and span 0.10 eV, or 8% of r²SCAN+rVV10's value. RPBE, without dispersion, has the same sign as r²SCAN+rVV10.", "zero_point_term_to_add_eV": {"r²SCAN+rVV10": 0.06}}, {"quantity": "reaction energy", "definition": "The energy of the products apart less that of the reactants apart. It's negative where the step releases energy. The surface after was relaxed from this path's end, and may not be in its lowest form.", "eV": {"r²SCAN+rVV10": -0.57, "HSE06-D3(BJ)": -0.52, "rev-vdW-DF2": -0.53, "RPBE": -0.62}, "agreement": "The slab's 3 methods with dispersion agree on the sign, and span 0.05 eV, or 9% of r²SCAN+rVV10's value. RPBE, without dispersion, has the same sign as r²SCAN+rVV10.", "zero_point_term_to_add_eV": {"r²SCAN+rVV10": 0.02}}, {"quantity": "reaction energy before anything leaves", "definition": "The energy of the path's end less that of the reactants apart.", "eV": {"r²SCAN+rVV10": -1.48, "HSE06-D3(BJ)": -1.37, "rev-vdW-DF2": -1.34, "RPBE": -1.02}, "agreement": "The slab's 3 methods with dispersion agree on the sign, and span 0.14 eV, or 9% of r²SCAN+rVV10's value. RPBE, without dispersion, has the same sign as r²SCAN+rVV10.", "zero_point_term_to_add_eV": {"r²SCAN+rVV10": 0.1}}, {"quantity": "desorption energy of what leaves", "definition": "The energy of the products apart less that of the path's end. It includes the surface's relaxation afterwards, and no barrier to it was searched for.", "eV": {"r²SCAN+rVV10": 0.92, "HSE06-D3(BJ)": 0.85, "rev-vdW-DF2": 0.81, "RPBE": 0.41}, "agreement": "The slab's 3 methods with dispersion agree on the sign, and span 0.11 eV, or 12% of r²SCAN+rVV10's value. RPBE, without dispersion, has the same sign as r²SCAN+rVV10.", "zero_point_term_to_add_eV": {"r²SCAN+rVV10": -0.09}}], "rate_constants": {"about": "log₁₀ of rates in s⁻¹ over one saddle at one site, by harmonic transition-state theory. Each takes its method's energies, and r²SCAN+rVV10's quantum vibrations of the atoms that the zero-point terms cover, with those under 50 cm⁻¹ raised to that. The spread is that of the methods with dispersion. It isn't the whole error, since tunnelling, other paths, anharmonic motion and the other atoms' entropy are left out. None is given where a barrier is too low for the theory, or from a molecule that the method binds by under 3kT. They haven't been checked against measurements, and aren't rates of growth or etching.", "tables": [{"of": "From the gas over the saddle. It's for a free site and an ideal gas at 1 Torr, and holds while adsorbed molecules mostly desorb again. None is given where they would mostly fill the site.", "rates": [{"celsius": 600, "log10_per_second": {"r²SCAN+rVV10": 3.7, "HSE06-D3(BJ)": 3.4, "rev-vdW-DF2": 3.1, "RPBE": 1.1}, "spread_in_decades": 0.6}]}, {"of": "From the adsorbed complex over the saddle. The molecule can desorb instead, so this doesn't rank gases by how readily they react.", "rates": [{"celsius": 25, "log10_per_second": {"r²SCAN+rVV10": -4.4, "HSE06-D3(BJ)": -5.2, "rev-vdW-DF2": -4.4, "RPBE": -4.5}, "spread_in_decades": 0.8}, {"celsius": 250, "log10_per_second": {"r²SCAN+rVV10": 3.2, "HSE06-D3(BJ)": 2.7, "rev-vdW-DF2": 3.2, "RPBE": 3.1}, "spread_in_decades": 0.5}, {"celsius": 600, "log10_per_second": {"r²SCAN+rVV10": 7.2, "HSE06-D3(BJ)": 6.9, "rev-vdW-DF2": 7.2, "RPBE": 7.1}, "spread_in_decades": 0.3}]}, {"of": "Backwards from the path's end over the saddle. The molecule can desorb instead, so this doesn't rank gases by how readily they react.", "rates": [{"celsius": 25, "log10_per_second": {"r²SCAN+rVV10": -8.6, "HSE06-D3(BJ)": -7.6, "rev-vdW-DF2": -7.9, "RPBE": -8.3}, "spread_in_decades": 1.0}, {"celsius": 250, "log10_per_second": {"r²SCAN+rVV10": 0.6, "HSE06-D3(BJ)": 1.2, "rev-vdW-DF2": 1.0, "RPBE": 0.8}, "spread_in_decades": 0.6}, {"celsius": 600, "log10_per_second": {"r²SCAN+rVV10": 5.5, "HSE06-D3(BJ)": 5.8, "rev-vdW-DF2": 5.7, "RPBE": 5.6}, "spread_in_decades": 0.3}]}]}, "notes": ["A separate search over sites and conformers found no product of this equation alone that lies more than 0.05 eV below this path's."], "states": {"about": "All of these are r²SCAN+rVV10's, unless a key names another method. An atom's number is its place in the cell, and a bonded neighbour is any atom within about 1.3 times the sum of the covalent radii, which at a saddle can be a mere contact. Energies count from the surface before the step, with any arriving gas far away. An imaginary wavenumber is from DFT's curvature along a direction that the optimiser's model gave, so its size is roughly a lower limit. Stiff vibrations are the harmonic ones above 1300 cm⁻¹, of the atoms around the reacting bonds alone. A slab's gap and edges are those of the whole thin slab at its k-points, surface states and underside included, so they aren't the material's own. Where a molecule has no bound empty level, its LUMO is a state of its box. The dipole is the whole cell's, and is positive where its positive end is on top. Bader's charges are from VASP's smooth valence density, in basins that critic2 found, and in tests lay up to 0.23 e from those of our DFT code (about 6% of Si's, and 10% of H's). ", "in_order": [{"state": "the surface before the step", "is": "a minimum", "lengths_Å": {"O118–Y95": 2.4, "O118–Y100": 2.41, "O118–Y103": 2.44}, "stiff_vibrations_per_cm": [3811], "bonded_neighbours_Å": {"Y95": "O114 2.16, O117 2.21, O72 2.29, O85 2.32, O82 2.36, O118 2.40", "Y100": "O119 2.18, O120 2.21, O81 2.28, O83 2.33, O82 2.36, O118 2.41", "Y103": "O88 2.18, O115 2.22, O85 2.25, O83 2.28, O118 2.44, F121 2.40", "O118": "H122 0.96, Y95 2.40, Y100 2.41, Y103 2.44"}, "bader_charges_e": {"Y95": 2.2, "Y100": 2.2, "Y103": 2.24, "O118": -1.43}, "gap_eV": {"r²SCAN+rVV10": 3.51, "HSE06-D3(BJ)": 4.37}, "band_edges_from_the_vacuum_eV": {"r²SCAN+rVV10": {"highest_filled": -5.57, "lowest_empty": -2.06}, "HSE06-D3(BJ)": {"highest_filled": -6.24, "lowest_empty": -1.87}}, "dipole_e_Å": 0.13}, {"state": "the arriving gas", "is": "a molecule of HF", "lengths_Å": {"F123–H124": 0.92}, "stiff_vibrations_per_cm": [4055], "bonded_neighbours_Å": {"F123": "H124 0.92", "H124": "F123 0.92"}, "bader_charges_e": {"F123": -0.77, "H124": 0.77}, "homo_lumo_gap_eV": {"r²SCAN+rVV10": 9.72, "HSE06-D3(BJ)": 10.73}}, {"state": "the adsorbed complex", "is": "a minimum off the path, the lowest that was found with the gas whole, which may lie at another site", "energy_eV": -1.2, "lengths_Å": {"F123–H124": 1.04, "F123–Y97": 2.35, "H124–F121": 1.26}, "stiff_vibrations_per_cm": [2055, 3807], "bonded_neighbours_Å": {"Y97": "O114 2.22, O90 2.25, O71 2.27, O85 2.28, O91 2.29, F123 2.35", "F121": "H124 1.26, Y99 2.44, Y103 2.50", "F123": "H124 1.04, Y97 2.35", "H124": "F123 1.04, F121 1.26"}, "bader_charges_e": {"Y97": 2.22, "F121": -0.82, "F123": -0.81, "H124": 0.76, "sum over the atoms from the gas": -0.06}, "gap_eV": {"r²SCAN+rVV10": 3.52, "HSE06-D3(BJ)": 4.38}, "dipole_e_Å": -0.02, "other_bonds_since_the_reactants": "Y97–F123 and F121–H124 formed, and Y97–F121 parted"}, {"state": "the path's start", "is": "a minimum", "energy_eV": -0.29, "lengths_Å": {"Y95–F123": 3.32, "O118–H124": 1.62, "F123–H124": 0.98, "O118–Y95": 2.44, "O118–Y100": 2.73, "O118–Y103": 2.51}, "other_bonds_since_the_reactants": "Y97–F123 formed, and Y97–F121 parted"}, {"state": "the saddle", "is": "a saddle", "energy_eV": -0.18, "lengths_Å": {"Y95–F123": 2.7, "O118–H124": 1.41, "F123–H124": 1.01, "O118–Y95": 2.77, "O118–Y100": 2.46, "O118–Y103": 2.48}, "angles_deg": {"H124–F123–Y95": 74, "O118–Y95–F123": 52, "F123–H124–O118": 165, "Y95–O118–H124": 69, "Y100–O118–H124": 157, "Y103–O118–H124": 91}, "stiff_vibrations_per_cm": [2493, 3745], "bonded_neighbours_Å": {"Y95": "O114 2.11, O117 2.20, O72 2.30, O85 2.31, O82 2.36, O118 2.77, F123 2.70", "Y100": "O119 2.18, O120 2.21, O81 2.24, O83 2.32, O82 2.33, O118 2.46", "Y103": "O88 2.15, O115 2.20, O85 2.26, O83 2.30, O118 2.48, F121 2.35", "O118": "H122 0.97, Y100 2.46, Y103 2.48, Y95 2.77", "F123": "H124 1.01, Y95 2.70", "H124": "F123 1.01"}, "bader_charges_e": {"Y95": 2.21, "Y100": 2.19, "Y103": 2.24, "O118": -1.38, "F123": -0.82, "H124": 0.73}, "gap_eV": {"r²SCAN+rVV10": 3.51, "HSE06-D3(BJ)": 4.37}, "dipole_e_Å": -0.02}, {"state": "the path's end", "is": "a minimum", "energy_eV": -1.48, "lengths_Å": {"Y95–F123": 2.3, "O118–H124": 0.96, "F123–H124": 2.73, "O118–Y95": 4.94, "O118–Y100": 4.32, "O118–Y103": 2.44}, "stiff_vibrations_per_cm": [1579, 2950, 3818], "bonded_neighbours_Å": {"Y95": "O114 2.16, O117 2.20, O72 2.27, O85 2.32, O82 2.37, F123 2.30", "Y100": "O119 2.19, O120 2.20, O81 2.26, O83 2.35, O82 2.36, F123 2.33", "Y103": "O88 2.18, O85 2.23, O83 2.30, O115 2.33, O118 2.44, F123 2.43, F121 2.43", "O118": "H124 0.96, H122 1.01, Y103 2.44", "F123": "Y95 2.30, Y100 2.33, Y103 2.43", "H124": "O118 0.96"}, "bader_charges_e": {"Y95": 2.21, "Y100": 2.21, "Y103": 2.26, "O118": -1.35, "F123": -0.84, "H124": 0.65}, "gap_eV": {"r²SCAN+rVV10": 3.52, "HSE06-D3(BJ)": 4.38}, "dipole_e_Å": 0.0, "other_bonds_since_the_reactants": "Y100–F123 and Y103–F123 formed"}, {"state": "the surface after the step", "is": "a minimum", "lengths_Å": {"Y95–F123": 2.33}, "bonded_neighbours_Å": {"Y95": "O114 2.16, O117 2.20, O72 2.27, O85 2.32, O82 2.36, F123 2.33", "Y100": "O119 2.18, O120 2.20, O81 2.27, O83 2.34, O82 2.36, F123 2.36", "Y103": "O88 2.16, O115 2.21, O85 2.25, O83 2.29, F121 2.39, F123 2.40", "F123": "Y95 2.33, Y100 2.36, Y103 2.40"}, "bader_charges_e": {"Y95": 2.21, "Y100": 2.21, "Y103": 2.25, "F123": -0.84}, "gap_eV": {"r²SCAN+rVV10": 3.51, "HSE06-D3(BJ)": 4.38}, "band_edges_from_the_vacuum_eV": {"r²SCAN+rVV10": {"highest_filled": -5.73, "lowest_empty": -2.22}, "HSE06-D3(BJ)": {"highest_filled": -6.4, "lowest_empty": -2.02}}, "dipole_e_Å": -0.04, "other_bonds_since_the_reactants": "Y100–F123 and Y103–F123 formed"}, {"state": "the leaving gas", "is": "a molecule of H₂O", "lengths_Å": {"O118–H124": 0.96}, "stiff_vibrations_per_cm": [1636, 3780, 3883], "bonded_neighbours_Å": {"O118": "H124 0.96, H122 0.96", "H124": "O118 0.96"}, "bader_charges_e": {"O118": -1.23, "H124": 0.61}, "homo_lumo_gap_eV": {"r²SCAN+rVV10": 7.2, "HSE06-D3(BJ)": 7.96}}]}, "structures": {"about": "Positions in Å of the reacting groups and the atoms that hold them, with the vacuum along +z. The minima and saddles are r²SCAN+rVV10's. The slab is periodic in its plane, so two bonded atoms may be printed a cell apart.", "the path's start": "O72 5.46 9.45 10.64; O81 9.14 14.00 11.96; O82 7.49 11.00 11.97; O83 5.64 13.81 12.07; O85 3.74 11.15 12.28; O88 2.04 13.85 12.19; Y95 5.63 9.89 12.86; Y97 2.24 9.57 12.91; Y100 7.52 13.02 13.16; Y103 3.77 13.19 13.28; O114 4.12 8.51 13.39; O115 3.84 15.33 13.76; O117 7.27 8.71 13.73; O118 5.46 11.75 14.43; O119 7.48 15.00 14.05; O120 9.22 11.92 14.03; F121 1.86 12.66 14.48; H122 5.89 11.79 15.30; F123 3.32 10.50 15.16; H124 4.15 10.96 14.95", "the saddle": "O72 5.47 9.45 10.68; O81 9.17 14.03 11.95; O82 7.47 11.00 11.99; O83 5.64 13.84 12.04; O85 3.78 11.16 12.29; O88 2.04 13.85 12.23; Y95 5.61 9.89 12.94; Y97 2.23 9.60 12.88; Y100 7.54 13.04 13.11; Y103 3.80 13.19 13.26; O114 4.08 8.50 13.33; O115 3.84 15.33 13.77; O117 7.27 8.71 13.76; O118 5.70 12.17 14.50; O119 7.49 15.02 14.03; O120 9.24 11.95 14.00; F121 1.95 12.25 14.34; H122 6.08 12.51 15.32; F123 4.28 10.40 15.22; H124 4.86 11.21 15.06", "the path's end": "O72 5.46 9.44 10.66; O81 9.16 14.02 11.96; O82 7.51 10.99 11.96; O83 5.63 13.84 12.07; O85 3.78 11.15 12.23; O88 2.05 13.82 12.31; Y95 5.62 9.91 12.88; Y97 2.20 9.69 12.90; Y100 7.53 13.01 13.17; Y103 3.85 13.09 13.31; O114 4.03 8.62 13.57; O115 3.85 15.37 13.81; O117 7.26 8.70 13.71; O118 4.08 13.68 15.67; O119 7.49 15.02 14.05; O120 9.25 11.93 14.01; F121 1.97 11.83 14.20; H122 4.09 14.60 15.25; F123 5.76 11.84 14.13; H124 4.92 13.53 16.10"}, "notes_on_the_results": {"doubts": ["The path's start lies 0.91 eV above the adsorbed complex. No path up to it was converged, so a higher saddle may lie there.", "In the adsorbed complex, from which the barrier counts, the gas is bonded to Y97 and not to the reacting site. It binds there by 1.20 eV in r²SCAN+rVV10, so much of that value may be its release, and not the reaction's own barrier."]}, "run_times": ["search for the lowest product with the learned potential PET-MAD and D3(BJ), 2 runs (122 to 124 atoms): 315 to 329 s each on 16 vCPUs (AMD EPYC).", "r²SCAN+rVV10 relaxation in VASP, with the learned potential PET-MAD choosing the steps (120 atoms): 1,203 s on 16 vCPUs (AMD EPYC).", "r²SCAN+rVV10 single point in VASP, after a rough start in RPBE, 14 runs (120 to 124 atoms): 380 to 758 s each on 32 vCPUs (AMD EPYC).", "r²SCAN+rVV10 relaxation of a molecule in VASP, with the learned potential PET-MAD choosing the steps, 2 runs (2 to 3 atoms): 112 to 168 s each on 8 vCPUs (AMD EPYC).", "r²SCAN+rVV10 single point of a molecule in VASP, after a rough start in RPBE, 2 runs (2 to 3 atoms): 94 to 101 s each on 8 vCPUs (AMD EPYC).", "r²SCAN+rVV10 relaxation in VASP, with the learned potential PET-MAD choosing the steps, 10 runs (121 to 124 atoms): 562 to 1,685 s each on 32 vCPUs (AMD EPYC, Intel Xeon).", "relaxations with the learned potential PET-MAD and D3(BJ), 2 runs (121 to 122 atoms): 197 to 226 s each on 8 vCPUs (AMD EPYC).", "search for the step's paths with the learned potential PET-MAD and D3(BJ) (124 atoms): 5,290 s on 16 vCPUs (AMD EPYC).", "starts for a second search with the learned potential PET-MAD and D3(BJ) (124 atoms): 313 s on 8 vCPUs (AMD EPYC).", "searches for saddles and their ends with a learned potential, and not DFT (124 atoms): 83 s on one shared H100.", "single points on a second search's paths with the learned potential PET-MAD and D3(BJ) (124 atoms): 95 s on 4 vCPUs (AMD EPYC).", "r²SCAN+rVV10 search for saddles and their ends in VASP, with the learned potential PET-MAD choosing the steps (124 atoms): 7,149 s on 32 vCPUs (AMD EPYC).", "first guesses at the step's saddles with the learned potential PET-MAD and D3(BJ) (124 atoms): 454 s on 16 vCPUs (AMD EPYC).", "relaxations with a learned potential, and not DFT (121 atoms): 26 s on one shared H100.", "checks of the proposed structures with the learned potential PET-MAD and D3(BJ) (124 atoms): 34 s on 8 vCPUs (AMD EPYC).", "rev-vdW-DF2 single point of a molecule in VASP, after a rough start in RPBE, 2 runs (2 to 3 atoms): 34 to 261 s each on 8 vCPUs (AMD EPYC, Intel Xeon).", "RPBE single point of a molecule in VASP, after a rough start in RPBE, 2 runs (2 to 3 atoms): 20 to 194 s each on 8 vCPUs (AMD EPYC, Intel Xeon).", "HSE06-D3(BJ) single point of a molecule in VASP, after a rough start in RPBE, 2 runs (2 to 3 atoms): 30 to 212 s each on 8 vCPUs (AMD EPYC, Intel Xeon).", "rev-vdW-DF2 single point in VASP, after a rough start in RPBE, 5 runs (121 to 124 atoms): 415 to 597 s each on 16 vCPUs (Intel Xeon).", "RPBE single point in VASP, after a rough start in RPBE, 5 runs (121 to 124 atoms): 342 to 674 s each on 16 vCPUs (AMD EPYC, Intel Xeon).", "HSE06-D3(BJ) single point in VASP, after a rough start in RPBE, 5 runs (121 to 124 atoms): 1,189 to 1,628 s each on 32 vCPUs (AMD EPYC).", "r²SCAN+rVV10 force constants by finite differences in VASP, 5 runs (121 to 124 atoms): 19,682 to 23,098 s each on 32 vCPUs (AMD EPYC, Intel Xeon).", "r²SCAN+rVV10 force constants by finite differences in VASP, 2 runs (2 to 3 atoms): 263 to 434 s each on 8 vCPUs (AMD EPYC)."]}